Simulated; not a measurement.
{"material": "amorphous MgAl₂O₄", "defect": "holes trapped by the film itself, singly and as a closed-shell pair", "method": "These results are calculated by density functional theory, in the hybrid HSE06 unless a key names another functional. The film is modelled by 6 periodic cells, with no surface, which were chosen from 8 for a low energy and a wide gap. First the learned potential PET-MAD-S 1.6 quenched them from the melt at about 60 K/ps, with springs to keep hot anions from pairing. r²SCAN then aged each by keeping whichever of over 100 local disturbances lowered it, and r²SCAN+rVV10 relaxed it to zero stress. Plain r²SCAN then relaxed its atoms once more. Each site is one cell, with the deepest trap that was found in it at each charge. A pair can lie elsewhere than a single carrier, or switch several bonds, so U needn't be one trap's. Our plane-wave PAW DFT code relaxed each charge at fixed volume and spin, first in r²SCAN (500 eV) from distorted starts and from the neighbouring charges' structures, and then in HSE06 (450 eV) from the best of those, at the k-point (¼, ¼, ¼), with Γ too for the band edges. Spin–orbit coupling and zero-point motion are left out. Charged cells have Kumagai and Oba's correction, and vertical levels that of Gake et al., both in our own code, with the film's dielectric constants from perturbation theory in r²SCAN, at Γ in one to three of its cells.", "known_error": "In our tests, mostly on vacancies, H and main-group guests in oxides and nitrides, a site's thermodynamic level in HSE06 moved by 0.05 eV in VASP at the same structures (root mean square), by 0.2 in a cell four times as large, and by 0.2 with 60% more starts, which moved a mean of six sites by 0.1. Most hardly moved, and a few by 1 eV or more. Those starts moved HSE06's vertical levels by 0.4 eV, and formation energies in both HSE06 and r²SCAN by 0.2, apart from two sites in Si₃N₄. Where we compared them, HSE06's gaps of such cells lay from about 1.5 eV under measured ones (SiO₂ and AlN) to about 1 over (Nb₂O₅), so whether a level near an edge is in a real film's gap isn't settled.", "check_against_measurements": "In HSE06, eleven vertical levels in amorphous oxides were 0.9 eV from measured absorption, photoemission and detrapping energies (root mean square), which misses our bar of 0.6, though an absorption also has the attraction that these leave out. The error in a change was 1.2 eV, against 2.1 for predicting none. HSE06's thermodynamic levels in two silicate glasses failed against redox potentials in melts: under 80% of pairs were in order, and changes were worse than predicting none. A melt compensates each charge and these cells don't, and the errors follow the defect's charge, by about 1 eV for each unit.", "definitions": "A level is the Fermi level at which two relaxed charges are equal in energy, whatever barrier lies between them. A vertical level keeps the atoms of its first charge, and has no attraction between electron and hole. Each method's edges are its own highest filled and lowest empty levels of the same cell with nothing added. They can be tail states, and they and the film's own traps can lie on the miscoordinated atoms that a fast quench leaves. U is the level at which a charge gains an electron less that at which it loses one. A carrier counts as spread if under about half of it lies in a sphere of 15 atoms' volume. So small a cell can't hold a shallow, hydrogen-like state. A state with no unpaired electron is spin-restricted. Each method has its own state of each charge, which is the lowest that it found, except that one with a spread carrier has to be 0.7 eV lower to count. Charges that weren't tried can be lower, as the film itself can trap further carriers. A bond is any contact within 0.45 Å of the covalent radii's sum that no third atom bridges at over 80°. An atom's spin or share is that in its Voronoi cell.", "charges_tried": ["+2", "+1", "0"], "site": "3 of 6", "the_host_cells_atoms_by_number_of_bonds_in_r2scan": {"Al": {"4": 21, "5": 7, "6": 2}, "Mg": {"4": 1, "5": 12, "6": 2}, "O": {"2": 1, "3": 33, "4": 24, "5": 2}}, "structure_before_relaxing_made_from_the_r2scan_host": {"lattice_angstrom": [[10.257, -0.256, -0.118], [-0.259, 10.876, 0.151], [-0.118, 0.155, 10.275]], "positions_angstrom": {"Al1": [0.08, 9.85, 8.34], "Al2": [6.68, 8.64, 2.42], "Al3": [3.93, 1.21, 4.32], "Al4": [9.48, 2.02, 6.4], "Al5": [6.28, 7.71, 5.24], "Al6": [9.36, 8.42, 5.81], "Al7": [4.27, 3.64, 5.58], "Al8": [3.64, 8.59, 7.14], "Al9": [1.14, 7.04, 7.9], "Al10": [1.78, 1.08, 2.44], "Al11": [5.8, 4.53, 0.41], "Al12": [5.27, 0.43, 6.73], "Al13": [1.16, 3.9, 8.46], "Al14": [3.77, 10.62, 1.13], "Al15": [3.07, 3.81, 2.87], "Al16": [6.64, 5.72, 3.09], "Al17": [9.56, 0.28, 4.12], "Al18": [2.87, 5.58, 10.23], "Al19": [6.79, 10.56, 4.98], "Al20": [8.69, 4.76, 9.25], "Al21": [5.14, 2.03, 1.68], "Al22": [5.71, 8.4, 9.66], "Al23": [9.44, 7.4, 2.66], "Al24": [7.99, 2.78, 1.18], "Al25": [7.28, 2.84, 4.12], "Al26": [9.57, 4.56, 3.01], "Al27": [2.18, 1.19, 9.65], "Al28": [8.18, 6.97, 7.84], "Al29": [7.14, -0.04, 0.46], "Al30": [7.73, 10.25, 8.13], "Mg31": [1.93, 0.37, 6.34], "Mg32": [3.72, 7.47, 2.18], "Mg33": [9.62, 1.3, 9.29], "Mg34": [0.47, 7.15, 0.47], "Mg35": [3.81, 6.49, 5.07], "Mg36": [9.17, 4.87, 5.99], "Mg37": [2.66, 8.81, 10.04], "Mg38": [5.04, 6.29, 7.92], "Mg39": [1.63, 9.12, 3.28], "Mg40": [6.68, 3.42, 6.85], "Mg41": [9.62, 10.1, 1.17], "Mg42": [0.87, 3.24, 1.13], "Mg43": [4.36, 3.18, 8.61], "Mg44": [1.13, 6.76, 5.01], "Mg45": [1.37, 3.26, 5.03], "O46": [3.25, 1.27, 1.29], "O47": [4.48, 5.37, 9.58], "O48": [2.63, 7.43, 3.85], "O49": [1.04, 8.44, 9.01], "O50": [4.62, 4.54, 7.04], "O51": [3.19, 4.61, 4.5], "O52": [8.31, 3.09, 5.68], "O53": [8.67, 1.04, 7.57], "O54": [1.17, 0.63, 8.26], "O55": [7.57, 4.23, 0.18], "O56": [0.3, 1.49, 5.36], "O57": [2.46, 2.87, 9.02], "O58": [6.73, 2.59, 2.36], "O59": [9.47, 3.14, 2.0], "O60": [7.78, 7.21, 5.97], "O61": [6.44, 10.02, 9.43], "O62": [7.67, 7.18, 2.67], "O63": [0.44, 3.57, 6.93], "O64": [4.27, 2.52, 3.14], "O65": [5.5, 8.2, 1.16], "O66": [8.5, 9.8, 5.03], "O67": [2.54, 6.92, 0.66], "O68": [5.88, 3.38, 5.03], "O69": [8.71, 8.76, 7.62], "O70": [2.98, 9.26, 1.77], "O71": [1.73, 5.55, 8.79], "O72": [5.24, 2.89, 0.17], "O73": [3.17, 2.18, 5.63], "O74": [6.64, 7.19, 8.77], "O75": [5.64, 0.32, 1.32], "O76": [7.9, 4.92, 7.66], "O77": [9.32, 6.39, 9.23], "O78": [0.14, 8.65, 1.71], "O79": [5.43, 0.59, 4.91], "O80": [5.48, 1.95, 7.55], "O81": [5.45, 5.27, 1.91], "O82": [2.43, 11.02, 3.89], "O83": [-0.14, 8.08, 4.34], "O84": [3.36, -0.14, 9.6], "O85": [0.92, 1.26, 0.61], "O86": [2.45, 7.29, 6.71], "O87": [10.0, 3.5, 9.45], "O88": [0.29, 0.18, 2.87], "O89": [7.74, 9.83, 1.75], "O90": [5.58, 6.46, 4.23], "O91": [3.52, 10.31, 6.87], "O92": [0.55, 9.61, 6.58], "O93": [10.09, 6.56, 6.64], "O94": [2.58, 4.32, 1.26], "O95": [8.13, 1.36, 0.19], "O96": [7.96, 1.1, 4.1], "O97": [-0.27, 6.12, 2.09], "O98": [4.14, 8.21, 8.82], "O99": [6.49, 10.28, 6.78], "O100": [9.13, 10.2, 9.5], "O101": [7.89, 4.6, 3.61], "O102": [4.93, 7.65, 6.36], "O103": [0.27, 4.95, 4.59], "O104": [1.63, 2.76, 3.06], "O105": [6.18, 9.08, 4.08]}}, "gap_in_hse06_ev": 5.14, "gap_in_r2scan_ev": 4.09, "levels": [{"charges": "+2/+1", "above_valence_edge_in_hse06_ev": 0.78, "below_conduction_edge_in_hse06_ev": 4.35, "above_valence_edge_in_r2scan_ev": -0.32}, {"charges": "+1/0", "above_valence_edge_in_hse06_ev": 0.65, "below_conduction_edge_in_hse06_ev": 4.49, "above_valence_edge_in_r2scan_ev": -0.1}, {"charges": "+2/0", "above_valence_edge_in_hse06_ev": 0.72, "below_conduction_edge_in_hse06_ev": 4.42, "above_valence_edge_in_r2scan_ev": -0.21}], "vertical_levels": [{"from_charge": "+1", "to_charge": "0", "above_valence_edge_in_hse06_ev": 3.05, "below_conduction_edge_in_hse06_ev": 2.09}], "u_by_charge_in_hse06_ev": {"+1": -0.13}, "states_in_hse06": [{"charge": "+2", "unpaired_electrons": 0, "carriers": "bound", "lowest_of_the_charges_tried_at_fermi_levels": "below 0.72 eV", "correction_included_in_hse06_ev": 0.84, "new_bonds_between_anions": ["O54–O100 at 1.49 Å"], "trapped_pairs": [{"what": "two holes, in a new bond", "mainly_on": [{"atom": "O54", "bonds": "O at 1.49, Al at 1.91, Al at 1.95, Mg at 2.16 Å"}, {"atom": "O100", "bonds": "O at 1.49, Al at 1.85, Mg at 2.04, Mg at 2.11 Å"}]}], "unpaired_electrons_tried_in_either_method": [0], "starts": {"HSE06": 2, "r²SCAN": 18}, "largest_force_ev_per_angstrom": 0.028, "relaxed_positions_of_atoms_that_moved_over_0.15_angstrom": {"Al1": [0.14, 9.62, 8.2], "Al27": [2.19, 1.23, 9.96], "Al30": [7.61, 10.26, 7.9], "Mg31": [2.01, 0.19, 5.79], "Mg33": [9.55, 1.48, 9.39], "Mg41": [9.68, 10.14, 1.31], "Mg43": [4.33, 3.03, 8.58], "O54": [0.86, 0.45, 8.76], "O57": [2.39, 2.72, 9.0], "O61": [6.63, 10.01, 9.39], "O85": [0.87, 1.38, 0.78], "O99": [6.38, 10.24, 6.67], "O100": [9.82, 10.32, 9.56]}}, {"charge": "+1", "unpaired_electrons": 1, "carriers": "bound", "correction_included_in_hse06_ev": 0.21, "atoms_with_most_spin": [{"atom": "O100", "spin": 0.56, "bonds": "Al at 1.86, Mg at 1.98, Mg at 2.04 Å"}, {"atom": "O54", "spin": 0.43, "bonds": "Al at 1.84, Al at 1.85, Mg at 2.18 Å"}], "other_minima": [{"uncorrected_energy_over_this_in_hse06_ev": 0.22, "unpaired_electrons": 1}, {"uncorrected_energy_over_this_in_hse06_ev": 0.33, "unpaired_electrons": 1}, {"uncorrected_energy_over_this_in_hse06_ev": 0.48, "unpaired_electrons": 1}], "unpaired_electrons_tried_in_either_method": [1], "starts": {"HSE06": 6, "r²SCAN": 10}, "largest_force_ev_per_angstrom": 0.02, "relaxed_positions_of_atoms_that_moved_over_0.15_angstrom": {"Al27": [2.15, 1.2, 9.81], "Al30": [7.67, 10.26, 7.98], "Mg31": [1.98, 0.23, 5.91], "O54": [1.0, 0.59, 8.5], "O100": [9.36, 10.21, 9.56]}}, {"charge": "0", "unpaired_electrons": 0, "lowest_of_the_charges_tried_at_fermi_levels": "above 0.72 eV", "unpaired_electrons_tried_in_either_method": [0], "starts": {"HSE06": 2, "r²SCAN": 5}, "largest_force_ev_per_angstrom": 0.027}]}